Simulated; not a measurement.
{"formula": "LaCuZn3", "space_group": "P6_3/mmc", "property": "electric field gradients and quadrupole couplings", "method": {"name": "r²SCAN", "program": "dft", "known_error": "In our tests on 74 crystals, 83 quadrupole couplings of various elements lay typically 10% from the measured ones, and within 25% four times in five, though small ones can be far off."}, "caution": "Some of these results are doubtful; see the notes after them.", "structure": {"cell": {"a": 6.348, "c": 5.34}, "sites": [["La", "2c", "1/3", "2/3", 0.25], ["Cu", "2a", 0, 0, 0], ["Zn", "6h", 0.8113, 0.6226, 0.25]], "relaxed_in": "r²SCAN", "starting_structure": "a calculated one from the Alexandria database"}, "values": {"sites": null}, "ground_state": {"method": "r²SCAN", "program": "dft", "energy_above_hull_meV_per_atom": 85, "magnetic_order": "none"}, "notes_on_the_results": {"notes": ["The gradients are for atoms at rest. Vzz is the tensor's principal value of largest size, in 10²¹ V/m², and η its asymmetry. C_Q is the size of eQVzz/h, for ⁶³Cu, which has spin 3/2 and Q = −220 mb (Stone, IAEA, INDC(NDS)-0833, 2021). None is given as a value, since a gradient at Cu didn't settle.", "The gradient at Cu didn't settle, since its Vzz of about −1.06 changes by 0.34 on a coarser mesh of k-points.", "Vzz at other sites: La +1.21, Zn −3.46.", "At another element's site that isn't called unsure, a coarser mesh of k-points may change the gradient by up to a quarter, or by 0.04 × 10²¹ V/m² where it is small.", "The remaining notes are on the crystal's structure and ground state.", "Another structure of this formula, one from Alexandria in space group Cmcm, lies 45 meV per atom below the crystal."]}, "run_times": {"this_property": ["r²SCAN single point with electric field gradients (10 atoms, 2,535 k-points): 28 s on 16 vCPUs (Intel Xeon).", "r²SCAN single point with electric field gradients (10 atoms, 1,200 k-points): 48 s on 4 vCPUs (Intel Xeon).", "Together these used 11 vCPU-minutes."]}}